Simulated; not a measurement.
{"formula": "KPbVCl6", "space_group": "P312", "property": "effective masses", "method": {"name": "r²SCAN+U+rVV10 without spin–orbit coupling or phonons, as the bare bands' conductivity masses, averaged over each edge's carriers at 300 K", "program": "The DFT code and BoltzTraP2 26.3.1"}, "notes": ["A carrier's mass is the harmonic mean over directions.", "The distance to the next band is the least at one k-point, among the states within 0.1 eV of the edge.", "A density-of-states mass is that of one band with both spins which would hold as many carriers.", "Spin–orbit coupling on its heavy atoms can change the masses markedly.", "The moments are held in their order, which a real crystal may have lost at 300 K. Another order, even of nearly the same energy, can halve or double a heavy mass.", "These masses can depend strongly on the U, and with the same U two codes differed by a quarter in one of our tests. Real carriers in such a crystal may hop as small polarons, which are left out.", "Coordinates of k are in the reciprocal axes of the conventional cell.", "The remaining notes are on the crystal's structure and ground state.", "In our tests on five chlorides and bromides, the gap in r²SCAN with a U was up to 1.5 eV too narrow.", "r²SCAN+U+rVV10 can choose the wrong magnetic order, or give one to a crystal that really has none."], "caution": "Some of these results are doubtful; see the notes after them.", "structure": {"cell": {"a": 6.967, "c": 6.271}, "sites": [["K", "1a", 0, 0, 0], ["Pb", "1d", "1/3", "2/3", 0.5], ["V", "1f", "2/3", "1/3", 0.5], ["Cl", "6l", 0.3893, 0.0507, 0.7235]], "relaxed_in": "r²SCAN+U+rVV10 (U = 1 eV on V)", "starting_structure": "a calculated one from the Alexandria database"}, "values": {"electron_mass_mₑ": 8.4, "electron_masses_by_direction_mₑ": {"in the ab plane": 15, "along c": 4.5}, "electron_density_of_states_mass_mₑ": 6.5, "effective_density_of_conduction_states_at_300_K_per_cm3": 4.2e+20, "conduction_bottom_at": "near k = (0.67, −0.33, 0.02)", "distance_to_the_next_conduction_band_of_its_spin_eV": 1.39, "distance_to_the_conduction_bottom_of_the_other_spin_eV": 1.28, "hole_mass_mₑ": 2.4, "hole_masses_by_direction_mₑ": {"in the ab plane": 2.0, "along c": 4.7}, "hole_density_of_states_mass_mₑ": 2.4, "effective_density_of_valence_states_at_300_K_per_cm3": 9.2e+19, "valence_top_at": "near k = (0.33, 0.33, 0.1)", "distance_to_the_next_valence_band_of_its_spin_eV": 0.29, "distance_to_the_valence_top_of_the_other_spin_eV": 0.75}, "ground_state": {"method": "r²SCAN+U+rVV10", "program": "dft", "energy_above_hull_meV_per_atom": 48, "magnetic_order": "ferromagnetic", "kind_of_order_is_decided_in_this_method": false}, "notes_on_the_results": {"notes": ["The gap of these bands, 1.19 eV, is well under HSE06's, 2.44, but HSE06 can overstate the gaps of such compounds, so either may be the nearer.", "The remaining notes are on the crystal's structure and ground state.", "The magnetic order is undecided, since the lowest states are too close to rank with confidence.", "The gap depends on the order: in r²SCAN+U+rVV10 and on the same k-points, another state, with opposed spins and no net moment, has a gap that is 0.07 eV wider."], "on_the_method": {"known_error": "We have no test on magnets or on bands as narrow as its electrons', whose masses depend strongly on the functional and the U, and whose real carriers often hop as small polarons."}}, "run_times": {"this_property": ["r²SCAN+U+rVV10 single point with band energies, 4 runs (9 atoms, 150 k-points, spin-polarised): from 14 s (bands at 37 k-points) to 25 s (bands at 166 k-points) on 16 vCPUs, summing to 77 s.", "r²SCAN+U+rVV10 single point with band energies (9 atoms, 150 k-points, bands at 2 k-points, spin-polarised): 28 s on 4 vCPUs (Intel Xeon).", "BoltzTraP2, band interpolation and Boltzmann transport (9 atoms, 3 bands, 171 irreducible k-points): 4 s on 4 vCPUs (AMD EPYC).", "Together these used 23 vCPU-minutes."]}}